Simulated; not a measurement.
{"formula": "BaAgSb", "space_group": "P6_3/mmc", "property": "Bader charges", "method": {"name": "r²SCAN+rVV10, with Bader's analysis of the density", "program": "our DFT code", "known_error": "In our tests on over 100 crystals, our DFT code's and VASP's mean charges of an element differed by 0.01 e in the median, and by about 0.3 e at most, in perchlorates, where our DFT code's match a calculation with all the electrons."}, "notes": ["A Bader charge is not an oxidation state: in a salt it's usually smaller, and in an alloy it also counts how the atoms share the space.", "Our own script averages the atoms' charges, and gives any maximum of the density on a bond between two like atoms of a non-metal or metalloid to those atoms.", "The values leave out spin–orbit coupling.", "The remaining notes are on the crystal's structure and ground state.", "With spin–orbit coupling a gap in r²SCAN+rVV10 is usually too narrow, so it needn't be nearer the real one than the gap without."], "caution": "The crystal's structure or ground state is in some doubt; see the notes after the results.", "structure": {"cell": {"a": 4.842, "c": 9.206}, "sites": [["Ba", "2a", 0, 0, 0], ["Ag", "2c", "1/3", "2/3", 0.25], ["Sb", "2d", "1/3", "2/3", 0.75]], "relaxed_in": "r²SCAN+rVV10", "starting_structure": "a calculated one from the Materials Project"}, "values": {"mean_charges_e": {"Ba": 1.33, "Ag": -0.33, "Sb": -1.0}, "mean_basin_volumes_Å3": {"Ba": 28.1, "Ag": 26.4, "Sb": 38.9}}, "ground_state": {"method": "r²SCAN+rVV10", "program": "our DFT code", "energy_above_hull_meV_per_atom": 0, "magnetic_order": "none"}, "notes_on_the_results": {"notes": ["The remaining notes are on the crystal's structure and ground state.", "In r²SCAN+rVV10, a gap as narrow as this crystal's is often half the real one, or less."]}, "run_times": {"this_property": ["Our DFT code, r²SCAN+rVV10 single point with Bader charges (6 atoms, 256 k-points): 9 s on 4 vCPUs (AMD EPYC)."]}}